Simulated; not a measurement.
{"series": "Core levels after adsorption of SiHCl3 on the close-packed faces of bare metals", "what_changes": "the metal", "about": "These values are gathered from the members' own records, and the series may have further members that aren't given here. A pair of members is compared in the methods that have both. The methods disagree on it if two put it in opposite orders, each by more than any stated margin, and it's otherwise too close to tell if one is within that margin. Signs are counted likewise. A percentage is null where the mean size is within the margin. Agreement between methods doesn't show that they're right.", "quantities": [{"quantity": "Si 2p3/2 binding energy from the Fermi level, in eV", "methods_and_checks": ["Plane-wave PAW DFT in VASP 6.6.1, as the difference of total energies with and without a core hole, corrected on a surface for the hole's periodic images. Each functional takes the same structure, which r²SCAN+rVV10 in our DFT code relaxed, mostly from a learned potential's proposal. Each element's binding energies are tied to one measured line, so the functionals' agreement on their size shows little, and it's their changes between members that test them. The runs have a frozen core, and on our test molecules r²SCAN's 2p shifts of Al, Si, P and S were on average 6 to 7% larger than all-electron PySCF's, by up to 0.6 eV, and some metals' were off by as large a share or more. A small shift whose initial- and final-state parts nearly cancel can be off by a larger one. A member with unlike atoms of an element gives the sort that its note names. Unless the quantity names an element, that atom can be of another element from one member to the next, as the one that binds comes first. Outside metals each face has its own zero, its vacuum level, so a change of binding energy between faces includes that of their potentials, and spectra wouldn't show it as it stands. Members can differ in their site and coverage, and their own records have the known errors."], "members": [{"member": "bare Mo(110)", "note": "2p3/2 of Si in SiHCl3, bonded to H and 3 Cl; its sort is unchecked against measurements", "r²SCAN": 103.08, "RPBE": 102.81, "PBEsol": 102.78}, {"member": "bare Ru(0001)", "note": "2p3/2 of Si in SiHCl3, bonded to H and 3 Cl; its sort is unchecked against measurements", "r²SCAN": 103.07, "RPBE": 102.79, "PBEsol": 102.74}, {"member": "bare Rh(111)", "note": "2p3/2 of Si in SiHCl3, bonded to H and 3 Cl; its sort is unchecked against measurements", "r²SCAN": 103.11, "RPBE": 102.84, "PBEsol": 102.75}, {"member": "bare W(110)", "note": "2p3/2 of Si in SiHCl3, bonded to H and 3 Cl; its sort is unchecked against measurements", "r²SCAN": 103.05, "RPBE": 102.79, "PBEsol": 102.77}, {"member": "bare Ir(111)", "note": "2p3/2 of Si in SiHCl3, bonded to H and 3 Cl, and to Ir of the surface; its sort is unchecked against measurements", "r²SCAN": 100.88, "RPBE": 100.86, "PBEsol": 100.88}], "agreement": {"margin": 0.1, "all methods": {"on_each_member's_sign": {"agree": 5, "disagree": 0}, "on_each_pair's_order": {"agree": 4, "disagree": 0, "too_close_to_tell": 6}}, "RPBE against r²SCAN": {"on_each_member's_sign": {"agree": 5, "disagree": 0}, "on_each_pair's_order": {"agree": 4, "disagree": 0, "too_close_to_tell": 6}, "mean_difference": -0.22, "mean_absolute_difference_as_percent_of_the_mean_size": 0.2, "mean_absolute_difference_in_changes_between_members_as_percent_of_their_mean_size": 11.8}, "PBEsol against r²SCAN": {"on_each_member's_sign": {"agree": 5, "disagree": 0}, "on_each_pair's_order": {"agree": 4, "disagree": 0, "too_close_to_tell": 6}, "mean_difference": -0.254, "mean_absolute_difference_as_percent_of_the_mean_size": 0.2, "mean_absolute_difference_in_changes_between_members_as_percent_of_their_mean_size": 17.1}}}, {"quantity": "shift from free SiHCl3's Si bonded to H and 3 Cl, in eV", "methods_and_checks": ["Plane-wave PAW DFT in VASP 6.6.1, as the difference of total energies with and without a core hole, corrected on a surface for the hole's periodic images. Each functional takes the same structure, which r²SCAN+rVV10 in our DFT code relaxed, mostly from a learned potential's proposal. Each element's binding energies are tied to one measured line, so the functionals' agreement on their size shows little, and it's their changes between members that test them. The runs have a frozen core, and on our test molecules r²SCAN's 2p shifts of Al, Si, P and S were on average 6 to 7% larger than all-electron PySCF's, by up to 0.6 eV, and some metals' were off by as large a share or more. A small shift whose initial- and final-state parts nearly cancel can be off by a larger one. A member with unlike atoms of an element gives the sort that its note names. Unless the quantity names an element, that atom can be of another element from one member to the next, as the one that binds comes first. Outside metals each face has its own zero, its vacuum level, so a change of binding energy between faces includes that of their potentials, and spectra wouldn't show it as it stands. Members can differ in their site and coverage, and their own records have the known errors."], "members": [{"member": "bare Mo(110)", "note": "2p3/2 of Si in SiHCl3, bonded to H and 3 Cl; counted from free SiHCl3's Si bonded to H and 3 Cl; its sort is unchecked against measurements", "r²SCAN": -1.83, "RPBE": -2.07, "PBEsol": -1.86}, {"member": "bare Ru(0001)", "note": "2p3/2 of Si in SiHCl3, bonded to H and 3 Cl; counted from free SiHCl3's Si bonded to H and 3 Cl; its sort is unchecked against measurements", "r²SCAN": -1.43, "RPBE": -1.67, "PBEsol": -1.47}, {"member": "bare Rh(111)", "note": "2p3/2 of Si in SiHCl3, bonded to H and 3 Cl; counted from free SiHCl3's Si bonded to H and 3 Cl; its sort is unchecked against measurements", "r²SCAN": -1.3, "RPBE": -1.51, "PBEsol": -1.34}, {"member": "bare W(110)", "note": "2p3/2 of Si in SiHCl3, bonded to H and 3 Cl; counted from free SiHCl3's Si bonded to H and 3 Cl; its sort is unchecked against measurements", "r²SCAN": -1.58, "RPBE": -1.85, "PBEsol": -1.7}, {"member": "bare Ir(111)", "note": "2p3/2 of Si in SiHCl3, bonded to H and 3 Cl, and to Ir of the surface; counted from free SiHCl3's Si bonded to H and 3 Cl; its sort is unchecked against measurements", "r²SCAN": -3.1, "RPBE": -3.11, "PBEsol": -2.86}], "agreement": {"margin": 0.1, "all methods": {"on_each_member's_sign": {"agree": 5, "disagree": 0}, "on_each_pair's_order": {"agree": 10, "disagree": 0}}, "RPBE against r²SCAN": {"on_each_member's_sign": {"agree": 5, "disagree": 0}, "on_each_pair's_order": {"agree": 10, "disagree": 0}, "mean_difference": -0.194, "mean_absolute_difference_as_percent_of_the_mean_size": 10.5, "mean_absolute_difference_in_changes_between_members_as_percent_of_their_mean_size": 13.8}, "PBEsol against r²SCAN": {"on_each_member's_sign": {"agree": 5, "disagree": 0}, "on_each_pair's_order": {"agree": 10, "disagree": 0}, "mean_difference": 0.002, "mean_absolute_difference_as_percent_of_the_mean_size": 5.1, "mean_absolute_difference_in_changes_between_members_as_percent_of_their_mean_size": 18.3}}}, {"quantity": "Cl 2p3/2 binding energy from the Fermi level, in eV", "methods_and_checks": ["Plane-wave PAW DFT in VASP 6.6.1, as the difference of total energies with and without a core hole, corrected on a surface for the hole's periodic images. Each functional takes the same structure, which r²SCAN+rVV10 in our DFT code relaxed, mostly from a learned potential's proposal. Each element's binding energies are tied to one measured line, so the functionals' agreement on their size shows little, and it's their changes between members that test them. The runs have a frozen core, and on our test molecules r²SCAN's 2p shifts of Al, Si, P and S were on average 6 to 7% larger than all-electron PySCF's, by up to 0.6 eV, and some metals' were off by as large a share or more. A small shift whose initial- and final-state parts nearly cancel can be off by a larger one. A member with unlike atoms of an element gives the sort that its note names. Unless the quantity names an element, that atom can be of another element from one member to the next, as the one that binds comes first. Outside metals each face has its own zero, its vacuum level, so a change of binding energy between faces includes that of their potentials, and spectra wouldn't show it as it stands. Members can differ in their site and coverage, and their own records have the known errors."], "members": [{"member": "bare Mo(110)", "note": "2p3/2 of Cl in SiHCl3, bonded to Si, and to Mo of the surface; its sort is unchecked against measurements", "r²SCAN": 200.97, "RPBE": 200.83, "PBEsol": 200.78}, {"member": "bare Ru(0001)", "note": "2p3/2 of Cl in SiHCl3, bonded to Si, and to Ru of the surface; its sort is unchecked against measurements", "r²SCAN": 200.78, "RPBE": 200.65, "PBEsol": 200.58}, {"member": "bare Rh(111)", "note": "2p3/2 of Cl in SiHCl3, bonded to Si, and to Rh of the surface; its sort is unchecked against measurements", "r²SCAN": 200.49, "RPBE": 200.38, "PBEsol": 200.27}, {"member": "bare W(110)", "note": "2p3/2 of Cl in SiHCl3, bonded to Si, and to W of the surface; its sort is unchecked against measurements", "r²SCAN": 200.83, "RPBE": 200.73, "PBEsol": 200.7}, {"member": "bare Ir(111)", "note": "2p3/2 of Cl in SiHCl3, bonded to Si, and to Ir of the surface; its sort is unchecked against measurements", "r²SCAN": 198.28, "RPBE": 198.34, "PBEsol": 198.35}], "agreement": {"margin": 0.1, "all methods": {"on_each_member's_sign": {"agree": 5, "disagree": 0}, "on_each_pair's_order": {"agree": 8, "disagree": 0, "too_close_to_tell": 2}}, "RPBE against r²SCAN": {"on_each_member's_sign": {"agree": 5, "disagree": 0}, "on_each_pair's_order": {"agree": 8, "disagree": 0, "too_close_to_tell": 2}, "mean_difference": -0.084, "mean_absolute_difference_as_percent_of_the_mean_size": 0.1, "mean_absolute_difference_in_changes_between_members_as_percent_of_their_mean_size": 7.5}, "PBEsol against r²SCAN": {"on_each_member's_sign": {"agree": 5, "disagree": 0}, "on_each_pair's_order": {"agree": 8, "disagree": 0, "too_close_to_tell": 2}, "mean_difference": -0.134, "mean_absolute_difference_as_percent_of_the_mean_size": 0.1, "mean_absolute_difference_in_changes_between_members_as_percent_of_their_mean_size": 11.4}}}, {"quantity": "shift from free SiHCl3's Cl bonded to Si, in eV", "methods_and_checks": ["Plane-wave PAW DFT in VASP 6.6.1, as the difference of total energies with and without a core hole, corrected on a surface for the hole's periodic images. Each functional takes the same structure, which r²SCAN+rVV10 in our DFT code relaxed, mostly from a learned potential's proposal. Each element's binding energies are tied to one measured line, so the functionals' agreement on their size shows little, and it's their changes between members that test them. The runs have a frozen core, and on our test molecules r²SCAN's 2p shifts of Al, Si, P and S were on average 6 to 7% larger than all-electron PySCF's, by up to 0.6 eV, and some metals' were off by as large a share or more. A small shift whose initial- and final-state parts nearly cancel can be off by a larger one. A member with unlike atoms of an element gives the sort that its note names. Unless the quantity names an element, that atom can be of another element from one member to the next, as the one that binds comes first. Outside metals each face has its own zero, its vacuum level, so a change of binding energy between faces includes that of their potentials, and spectra wouldn't show it as it stands. Members can differ in their site and coverage, and their own records have the known errors."], "members": [{"member": "bare Mo(110)", "note": "2p3/2 of Cl in SiHCl3, bonded to Si, and to Mo of the surface; counted from free SiHCl3's Cl bonded to Si; its sort is unchecked against measurements", "r²SCAN": -1.0, "RPBE": -1.24, "PBEsol": -1.07}, {"member": "bare Ru(0001)", "note": "2p3/2 of Cl in SiHCl3, bonded to Si, and to Ru of the surface; counted from free SiHCl3's Cl bonded to Si; its sort is unchecked against measurements", "r²SCAN": -0.77, "RPBE": -1.0, "PBEsol": -0.84}, {"member": "bare Rh(111)", "note": "2p3/2 of Cl in SiHCl3, bonded to Si, and to Rh of the surface; counted from free SiHCl3's Cl bonded to Si; its sort is unchecked against measurements", "r²SCAN": -0.97, "RPBE": -1.16, "PBEsol": -1.03}, {"member": "bare W(110)", "note": "2p3/2 of Cl in SiHCl3, bonded to Si, and to W of the surface; counted from free SiHCl3's Cl bonded to Si; its sort is unchecked against measurements", "r²SCAN": -0.86, "RPBE": -1.1, "PBEsol": -0.98}, {"member": "bare Ir(111)", "note": "2p3/2 of Cl in SiHCl3, bonded to Si, and to Ir of the surface; counted from free SiHCl3's Cl bonded to Si; its sort is unchecked against measurements", "r²SCAN": -2.76, "RPBE": -2.82, "PBEsol": -2.6}], "agreement": {"margin": 0.1, "all methods": {"on_each_member's_sign": {"agree": 5, "disagree": 0}, "on_each_pair's_order": {"agree": 6, "disagree": 0, "too_close_to_tell": 4}}, "RPBE against r²SCAN": {"on_each_member's_sign": {"agree": 5, "disagree": 0}, "on_each_pair's_order": {"agree": 7, "disagree": 0, "too_close_to_tell": 3}, "mean_difference": -0.192, "mean_absolute_difference_as_percent_of_the_mean_size": 15.1, "mean_absolute_difference_in_changes_between_members_as_percent_of_their_mean_size": 10.0}, "PBEsol against r²SCAN": {"on_each_member's_sign": {"agree": 5, "disagree": 0}, "on_each_pair's_order": {"agree": 6, "disagree": 0, "too_close_to_tell": 4}, "mean_difference": -0.032, "mean_absolute_difference_as_percent_of_the_mean_size": 7.5, "mean_absolute_difference_in_changes_between_members_as_percent_of_their_mean_size": 13.8}}}, {"quantity": "shift from the substrate's own line, of a surface atom that the species has changed, in eV", "methods_and_checks": ["Plane-wave PAW DFT in VASP 6.6.1, as the difference of total energies with and without a core hole, corrected on a surface for the hole's periodic images. Each functional takes the same structure, which r²SCAN+rVV10 in our DFT code relaxed, mostly from a learned potential's proposal. Each element's binding energies are tied to one measured line, so the functionals' agreement on their size shows little, and it's their changes between members that test them. The runs have a frozen core, and on our test molecules r²SCAN's 2p shifts of Al, Si, P and S were on average 6 to 7% larger than all-electron PySCF's, by up to 0.6 eV, and some metals' were off by as large a share or more. A small shift whose initial- and final-state parts nearly cancel can be off by a larger one. A member with unlike atoms of an element gives the sort that its note names. Unless the quantity names an element, that atom can be of another element from one member to the next, as the one that binds comes first. Outside metals each face has its own zero, its vacuum level, so a change of binding energy between faces includes that of their potentials, and spectra wouldn't show it as it stands. Members can differ in their site and coverage, and their own records have the known errors."], "members": [{"member": "bare Mo(110)", "note": "3d5/2 of surface Mo bonded to 10 Mo, and to Cl of the species; its sort is unchecked against measurements", "r²SCAN": -0.17, "RPBE": -0.18, "PBEsol": -0.17}, {"member": "bare Ru(0001)", "note": "3d5/2 of surface Ru bonded to 9 Ru, and to Cl of the species; its sort is unchecked against measurements", "r²SCAN": -0.33, "RPBE": -0.32, "PBEsol": -0.29}, {"member": "bare Rh(111)", "note": "3d5/2 of surface Rh bonded to 9 Rh, and to Cl of the species; its sort is unchecked against measurements", "r²SCAN": -0.45, "RPBE": -0.46, "PBEsol": -0.44}, {"member": "bare W(110)", "note": "4f7/2 of surface W bonded to 10 W, and to Cl of the species; its sort is unchecked against measurements", "r²SCAN": -0.19, "RPBE": -0.17, "PBEsol": -0.16}, {"member": "bare Ir(111)", "note": "4f7/2 of surface Ir bonded to 9 Ir, and to Si of the species; its sort is unchecked against measurements", "r²SCAN": -0.27, "RPBE": -0.27, "PBEsol": -0.28}], "agreement": {"margin": 0.1, "all methods": {"on_each_member's_sign": {"agree": 5, "disagree": 0}, "on_each_pair's_order": {"agree": 6, "disagree": 0, "too_close_to_tell": 4}}, "RPBE against r²SCAN": {"on_each_member's_sign": {"agree": 5, "disagree": 0}, "on_each_pair's_order": {"agree": 6, "disagree": 0, "too_close_to_tell": 4}, "mean_difference": 0.002, "mean_absolute_difference_as_percent_of_the_mean_size": 3.5, "mean_absolute_difference_in_changes_between_members_as_percent_of_their_mean_size": 11.4}, "PBEsol against r²SCAN": {"on_each_member's_sign": {"agree": 5, "disagree": 0}, "on_each_pair's_order": {"agree": 6, "disagree": 0, "too_close_to_tell": 4}, "mean_difference": 0.014, "mean_absolute_difference_as_percent_of_the_mean_size": 6.4, "mean_absolute_difference_in_changes_between_members_as_percent_of_their_mean_size": 18.6}}}]}